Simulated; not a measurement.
{"formula": "Zn4In2O7", "space_group": "P6_3/mmc", "property": "phonon spectrum", "method": {"name": "harmonic phonons by finite displacements in r²SCAN", "program": "Our DFT code for the forces and phonopy 4.13 for the interpolation, with our own scripts for the force constants and sums", "known_error": "In our tests of r²SCAN, 11 of 136 crystals with a measured structure had an imaginary mode, and in 7 crystals whose lowest mode was at 20i to 73i cm⁻¹, VASP's lay within 9 cm⁻¹ of it."}, "notes": ["The force constants are from frozen waves at 8 distinct wavevectors, on a superlattice that is at least 11 Å across.", "The LO–TO splitting is from Born charges and ε∞ found by perturbation theory in our DFT code with r²SCAN.", "The optical frequencies at Γ are without the shift of the longitudinal modes.", "The zone's boundary is listed only where a wave doubles the cell.", "The dispersion's lines are in the reciprocal axes of the conventional cell, and run from Γ up to the wave that doubles the primitive cell. A point with * is interpolated, which is least sure for the lowest branches, and can make a real mode imaginary. At ζ = 0 the longitudinal modes have their shift for that direction.", "A negative frequency is an imaginary one.", "The remaining notes are on the crystal's structure and ground state.", "The gap of an oxide of Zn, Cd, In or tetravalent Sn in r²SCAN is often half the real one."], "caution": "Some of these results are doubtful; see the notes after them.", "structure": {"cell": {"a": 3.388, "c": 33.008}, "sites": [["Zn", "4e", 0, 0, 0.1665], ["Zn", "4f", "1/3", "2/3", 0.0906], ["In", "2a", 0, 0, 0], ["In", "2c", "1/3", "2/3", 0.25], ["O", "2b", 0, 0, 0.25], ["O", "4e", 0, 0, 0.1071], ["O", "4f", "1/3", "2/3", 0.0314], ["O", "4f", "1/3", "2/3", 0.1836]], "relaxed_in": "r²SCAN", "starting_structure": "a calculated one from the Alexandria database"}, "values": {"has_imaginary_modes": true, "most_imaginary_frequency_cm-1": -89, "most_imaginary_at": "K", "highest_frequency_cm-1": 783, "optical_frequencies_at_gamma_cm-1": [26, 26, 29, 29, 47, 47, 58, 58, 59, 61, 70, 70, 73, 73, 80, 80, 90, 92, 92, 93, 93, 105, 105, 105, 105, 132, 166, 169, 184, 210, 224, 229, 247, 249, 265, 321, 321, 321, 321, 326, 326, 326, 326, 339, 339, 340, 340, 342, 342, 342, 342, 358, 358, 358, 358, 359, 359, 359, 359, 423, 509, 509, 524, 536, 556, 556, 556, 597, 612, 625, 625, 736, 736, 736, 736], "highest_longitudinal_frequency_at_gamma_cm-1": 759, "frequencies_at_zone_boundary_cm-1": {"M": [-72, -71, 43, 43, 75, 76, 101, 103, 106, 106, 110, 110, 127, 129, 131, 132, 134, 134, 135, 136, 145, 148, 159, 165, 168, 173, 217, 221, 231, 232, 233, 233, 238, 238, 259, 259, 293, 293, 303, 304, 362, 363, 368, 369, 380, 384, 389, 391, 395, 398, 399, 404, 407, 407, 411, 412, 417, 423, 446, 446, 466, 466, 472, 475, 479, 480, 503, 503, 508, 508, 546, 546, 566, 566, 756, 756, 778, 778], "L": [-72, -72, 43, 43, 76, 76, 102, 102, 106, 106, 110, 110, 128, 128, 132, 132, 134, 134, 136, 136, 147, 147, 161, 161, 171, 171, 219, 219, 232, 232, 233, 233, 238, 238, 259, 259, 293, 293, 304, 304, 362, 362, 369, 369, 382, 382, 390, 390, 399, 399, 399, 399, 407, 407, 412, 412, 420, 420, 446, 446, 466, 466, 473, 473, 479, 479, 503, 503, 508, 508, 546, 546, 566, 566, 756, 756, 778, 778], "A": [14, 14, 14, 14, 30, 30, 39, 39, 39, 39, 64, 64, 64, 64, 78, 78, 78, 78, 88, 88, 92, 92, 92, 92, 105, 105, 105, 105, 147, 147, 184, 184, 227, 227, 248, 248, 265, 265, 321, 321, 321, 321, 326, 326, 326, 326, 339, 339, 339, 339, 342, 342, 342, 342, 358, 358, 358, 358, 359, 359, 359, 359, 509, 509, 524, 524, 555, 555, 556, 556, 612, 612, 625, 625, 736, 736, 736, 736]}, "dispersion_cm-1": {"(ζ, 0, 0)": {"ζ = 0": [0, 0, 0, 26, 26, 29, 29, 47, 47, 58, 58, 59, 61, 70, 70, 73, 73, 80, 80, 90, 92, 92, 93, 93, 105, 105, 105, 105, 132, 166, 169, 184, 210, 224, 229, 247, 249, 265, 321, 321, 321, 326, 326, 326, 326, 335, 339, 339, 340, 342, 342, 342, 342, 357, 358, 358, 358, 359, 359, 359, 359, 423, 487, 509, 509, 524, 536, 556, 556, 556, 597, 612, 625, 625, 736, 736, 736, 759], "ζ = 1/4*": [-57, -53, 46, 46, 65, 66, 77, 85, 86, 90, 92, 98, 106, 109, 109, 115, 117, 121, 121, 122, 126, 137, 143, 150, 155, 158, 163, 171, 180, 185, 198, 203, 206, 212, 221, 225, 228, 230, 305, 305, 351, 351, 357, 358, 358, 358, 373, 373, 381, 382, 388, 388, 388, 392, 394, 399, 405, 408, 423, 423, 446, 449, 451, 453, 502, 505, 517, 519, 527, 527, 562, 562, 597, 597, 747, 747, 783, 783], "ζ = 5/12*": [-72, -72, 44, 44, 74, 77, 98, 101, 104, 105, 108, 110, 125, 127, 129, 129, 131, 132, 132, 133, 141, 146, 158, 164, 175, 179, 210, 215, 222, 225, 226, 227, 233, 234, 251, 252, 293, 293, 295, 295, 361, 362, 367, 368, 378, 381, 387, 389, 395, 396, 397, 403, 405, 405, 409, 413, 415, 422, 444, 444, 462, 463, 467, 469, 485, 486, 505, 506, 511, 511, 548, 548, 571, 571, 755, 755, 779, 779], "ζ = 1/2": [-72, -71, 43, 43, 75, 76, 101, 103, 106, 106, 110, 110, 127, 129, 131, 132, 134, 134, 135, 136, 145, 148, 159, 165, 168, 173, 217, 221, 231, 232, 233, 233, 238, 238, 259, 259, 293, 293, 303, 304, 362, 363, 368, 369, 380, 384, 389, 391, 395, 398, 399, 404, 407, 407, 411, 412, 417, 423, 446, 446, 466, 466, 472, 475, 479, 480, 503, 503, 508, 508, 546, 546, 566, 566, 756, 756, 778, 778]}, "(ζ, ζ, 0)": {"ζ = 0": [0, 0, 0, 26, 26, 29, 29, 47, 47, 58, 58, 59, 61, 70, 70, 73, 73, 80, 80, 90, 92, 92, 93, 93, 105, 105, 105, 105, 132, 166, 169, 184, 210, 224, 229, 247, 249, 265, 321, 321, 321, 326, 326, 326, 326, 335, 339, 339, 340, 342, 342, 342, 342, 357, 358, 358, 358, 359, 359, 359, 359, 423, 487, 509, 509, 524, 536, 556, 556, 556, 597, 612, 625, 625, 736, 736, 736, 759], "ζ = 1/3": [-89, -88, 66, 66, 100, 103, 119, 119, 135, 140, 146, 146, 146, 146, 149, 149, 151, 151, 151, 154, 165, 165, 169, 169, 202, 202, 213, 213, 222, 223, 223, 223, 227, 227, 228, 228, 302, 302, 358, 358, 362, 362, 363, 363, 386, 386, 408, 408, 415, 415, 418, 418, 426, 428, 435, 438, 445, 445, 448, 448, 453, 453, 458, 458, 464, 464, 497, 497, 501, 501, 550, 550, 550, 550, 763, 763, 777, 777], "ζ = 1/2": [-72, -71, 43, 43, 75, 76, 101, 103, 106, 106, 110, 110, 127, 129, 131, 132, 134, 134, 135, 136, 145, 148, 159, 165, 168, 173, 217, 221, 231, 232, 233, 233, 238, 238, 259, 259, 293, 293, 303, 304, 362, 363, 368, 369, 380, 384, 389, 391, 395, 398, 399, 404, 407, 407, 411, 412, 417, 423, 446, 446, 466, 466, 472, 475, 479, 480, 503, 503, 508, 508, 546, 546, 566, 566, 756, 756, 778, 778]}, "(0, 0, ζ)": {"ζ = 0": [0, 0, 0, 26, 26, 29, 29, 47, 47, 58, 58, 59, 61, 70, 70, 73, 73, 80, 80, 92, 92, 93, 93, 105, 105, 105, 105, 105, 132, 166, 169, 192, 224, 229, 247, 248, 265, 265, 321, 321, 321, 321, 326, 326, 326, 326, 339, 339, 340, 340, 342, 342, 342, 342, 358, 358, 358, 358, 359, 359, 359, 359, 509, 509, 524, 524, 555, 556, 556, 556, 612, 612, 625, 625, 736, 736, 736, 736], "ζ = 1/4*": [7, 7, 15, 20, 20, 34, 34, 44, 44, 45, 60, 60, 68, 68, 74, 75, 75, 79, 79, 92, 92, 93, 93, 99, 105, 105, 105, 105, 137, 157, 176, 190, 225, 229, 247, 248, 265, 265, 321, 321, 321, 321, 326, 326, 326, 326, 339, 339, 340, 340, 342, 342, 342, 342, 358, 358, 358, 358, 359, 359, 359, 359, 509, 509, 524, 524, 555, 555, 556, 556, 612, 612, 625, 625, 736, 736, 736, 736], "ζ = 1/2": [14, 14, 14, 14, 30, 30, 39, 39, 39, 39, 64, 64, 64, 64, 78, 78, 78, 78, 88, 88, 92, 92, 92, 92, 105, 105, 105, 105, 147, 147, 184, 184, 227, 227, 248, 248, 265, 265, 321, 321, 321, 321, 326, 326, 326, 326, 339, 339, 339, 339, 342, 342, 342, 342, 358, 358, 358, 358, 359, 359, 359, 359, 509, 509, 524, 524, 555, 555, 556, 556, 612, 612, 625, 625, 736, 736, 736, 736]}}, "density_of_states": {"bin_width_cm-1": 40, "percent_of_modes": [0, 5, 10, 14, 5, 9, 2, 3, 4, 13, 8, 7, 6, 4, 2, 1, 0, 0, 2, 3], "percent_imaginary": 2.2}, "mean_frequency_cm-1": null, "zero_point_energy_meV_per_atom": null, "vibrational_entropy_J_per_K_mol_atoms": null, "isochoric_heat_capacity_J_per_K_mol_atoms": null}, "ground_state": {"method": "r²SCAN", "program": "our DFT code", "energy_above_hull_meV_per_atom": 79, "magnetic_order": "none"}, "notes_on_the_results": {"notes": ["There are imaginary modes at 6 of the 8 wavevectors that were calculated. The lowest calculated mode is 89i cm⁻¹ at K. It has 86% of its kinetic energy on O and 14% on Zn, and moves the atoms mostly along c. O moves furthest. So the crystal would distort at 0 K, unless zero-point motion prevents it. Heat can make such a structure stable, which harmonic phonons can't show.", "The sums over the modes don't count as values, since they need every mode to be real. With every imaginary mode, which is 2.2% of all, taken as a real one of the same size, the sums over the zone give a mean frequency of 311 cm⁻¹, a zero-point energy of 57.8 meV per atom, and at 298 K an entropy of 23.1 and a heat capacity of 20.1 J/(K·mol of atoms). The lowest gap in the spectrum runs from 625 to 736 cm⁻¹."]}, "run_times": {"this_property": ["Our DFT code, r²SCAN single point (26 atoms, 216 k-points): 24 s on 4 vCPUs (AMD EPYC).", "Our DFT code, r²SCAN single point, 83 runs: from 24 s (26 atoms, 216 k-points) to 10 min (156 atoms, 36 k-points) on 16 vCPUs, summing to 4.0 h.", "Our DFT code, r²SCAN DFPT permittivity and Born charges with their ground state (26 atoms, 81 k-points, further k-points of its own for the field's response): 6.8 min on 16 vCPUs (Intel Xeon).", "phonopy, phonon spectrum and thermal properties from given force constants (26 atoms): 6 s on 4 vCPUs (AMD EPYC).", "phonopy, phonon density of states from given force constants (26 atoms): 5 s on 4 vCPUs (AMD EPYC).", "phonopy, phonon dispersion from given force constants (26 atoms): 3 s on 4 vCPUs (AMD EPYC).", "Together these used 65 vCPU-hours."]}}